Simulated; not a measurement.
{"formula": "Ba2MgPd4Sb3", "space_group": "P-4m2", "property": "relaxed structure and formation energy", "method": {"name": "r²SCAN", "program": "dft", "known_error": "On compounds other than oxides and halides in our tests, it missed measured formation enthalpies by 0.06 eV per atom and volumes by 1.6% on average. Its competing phases and elements may have used any of our builds. Put on one zero, their energies agreed within 0.13 meV per atom in nine of ten, but about one magnetic run in fifty ended in another state."}, "notes": ["A learned potential took the relaxation's first steps, and DFT finished it. No distortion of lower symmetry was looked for, except any that an order of spins or orbitals brings, so the crystal may be unstable against one.", "The values with spin–orbit coupling rest on a further run, with no atom moved. All the others leave it out.", "The hull is built from a list of measured and predicted phases of these elements, in the same method. Most of those were relaxed by a learned potential and then loosely by DFT, which in a few left the potential's cell as it was.", "In our tests the cohesive energies of 22 transition metals missed by 0.4 eV per atom on average, and a compound carries its elements' errors in proportion.", "The states at the Fermi level are averaged over about 0.1 eV.", "A label such as Pd1 counts that element's sites, in the structure's order.", "Our list of phases has no other structure of this formula, so none was compared."], "structure": {"cell": {"a": 4.705, "c": 10.85}, "sites": [["Ba", "2g", 0, 0.5, 0.2576], ["Mg", "1a", 0, 0, 0], ["Pd", "1c", 0.5, 0.5, 0.5], ["Pd", "1d", 0, 0, 0.5], ["Pd", "2g", 0, 0.5, 0.8758], ["Sb", "1b", 0.5, 0.5, 0], ["Sb", "2g", 0, 0.5, 0.6248]], "relaxed_in": "r²SCAN", "before_relaxation": {"source": "a calculated one from the Alexandria database", "space_group": "P-4m2", "cell": {"a": 4.742, "c": 10.872}, "sites": [["Ba", "2g", 0, 0.5, 0.2575], ["Mg", "1a", 0, 0, 0], ["Pd", "1c", 0.5, 0.5, 0.5], ["Pd", "1d", 0, 0, 0.5], ["Pd", "2g", 0, 0.5, 0.8766], ["Sb", "1b", 0.5, 0.5, 0], ["Sb", "2g", 0, 0.5, 0.6253]]}}, "values": {"formation_energy_eV_per_atom": -0.869, "energy_above_hull_meV_per_atom": 19, "cohesive_energy_eV_per_atom": 3.85, "band_gap_eV": 0.0, "states_at_fermi_level_per_eV_per_atom": 0.48, "unenhanced_sommerfeld_coefficient_mJ_per_K2_per_mol_of_atoms": 1.13, "density_g_per_cm3": 7.53, "volume_Å3_per_atom": 24.02, "magnetic_order": "none", "formation_energy_with_spin_orbit_eV_per_atom": -0.865, "band_gap_with_spin_orbit_eV": 0.0, "states_at_fermi_level_with_spin_orbit_per_eV_per_atom": 0.48, "dimensions_of_bonding": 3, "is_polar": false, "nearest_neighbours_Å": {"Mg–Pd": 2.71, "Pd–Sb": 2.71, "Ba–Pd": 3.53}, "neighbours": {"Ba": "8 Pd (4 at 3.53 and 4 at 3.63 Å), 6 Sb (4 at 3.56 and 2 at 3.65 Å) and 2 Mg at 3.65 Å [1 more Sb at 3.98 Å]", "Mg": "4 Pd at 2.71 Å, 4 Sb at 3.33 Å and 4 Ba at 3.65 Å", "Pd1 and Pd2": "4 Sb at 2.71 Å, 4 Pd at 3.33 Å and 4 Ba at 3.53 Å", "Pd3": "2 Mg at 2.71 Å, 3 Sb (2 at 2.71 and 1 at 2.72 Å) and 4 Ba at 3.63 Å", "Sb1": "4 Pd at 2.71 Å, 4 Mg at 3.33 Å and 4 Ba at 3.65 Å", "Sb2": "5 Pd (4 at 2.71 and 1 at 2.72 Å) and 4 Ba at 3.56 Å [1 more Ba at 3.98 Å]"}, "lowest_mixture_of_other_formulas": [{"formula": "Ba3Pd4Sb4", "space_group": "C2/m", "share_of_atoms": 0.55, "formation_energy_eV_per_atom": -0.961, "structure_is_from": "Alexandria"}, {"formula": "BaPd2Sb2", "space_group": "P4/nmm", "share_of_atoms": 0.25, "formation_energy_eV_per_atom": -0.866, "structure_is_from": "the Materials Project"}, {"formula": "MgPd", "space_group": "Pm-3m", "share_of_atoms": 0.2, "formation_energy_eV_per_atom": -0.717, "structure_is_from": "the Materials Project"}], "energy_above_that_mixture_meV_per_atom": 19}, "notes_on_the_results": {"notes": ["The formation energy is relative to bcc Ba, hcp Mg, fcc Pd (ferromagnetic in r²SCAN, unlike the real metal; the moments lower that metal by about 10 meV per Pd atom) and rhombohedral Sb.", "No lower state came from starting with parallel or opposed spins."]}, "run_times": {"relaxation_and_ground_state": ["The learned potential PET-MAD, first guess at the structure, which DFT may not use (10 atoms): 11 s on 4 vCPUs (AMD EPYC).", "r²SCAN single point, 8 runs: from 16 s (10 atoms, 128 k-points, light settings) to 66 s (20 atoms, 64 k-points, spin-polarised, light settings) on 4 vCPUs (AMD EPYC), summing to 4.1 min.", "r²SCAN single point, 2 runs (20 atoms, 64 k-points, spin-polarised, light settings): 21 to 27 s each on 16 vCPUs.", "r²SCAN relaxation (10 atoms, 192 k-points, 5 steps): 13 s on 16 vCPUs (AMD EPYC).", "r²SCAN single point with band energies (10 atoms, 196 k-points, bands at 93 k-points): 14 s on 16 vCPUs (AMD EPYC).", "r²SCAN single point with density of states (10 atoms, 72 k-points, 576-point k-mesh for the density of states): 28 s on 4 vCPUs (AMD EPYC).", "r²SCAN+SOC single point with density of states (10 atoms, 72 k-points, 576-point k-mesh for the density of states): 33 s on 16 vCPUs (AMD EPYC).", "Together these used 48 vCPU-minutes."]}}